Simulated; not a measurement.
{"property": "core-level binding energies and their shifts (XPS)", "surface": "bare Ru(0001)", "species": "BCl3 (boron trichloride), adsorbed whole. 3 of its Cl are each bonded to 1 Ru of the surface; its B is bonded to 3 Ru of the surface.", "structure_from": "r²SCAN+rVV10 in our DFT code relaxed it, after a search with a learned potential. It's the lowest structure found in which the adsorbate stays whole, but the search also met a lower product of a reaction. In that functional it lies at -1.97 eV from the clean slab and the free adsorbate.", "series": ["Core levels after adsorption of chlorinating gases on bare Ru(0001), changing the gas", "Core levels after adsorption of compounds of B on bare Ru(0001), changing the ligands", "Core levels after adsorption of the compounds MCl3 on bare Ru(0001), changing the central atom M", "Core levels after adsorption of BCl3 on the close-packed faces of bare metals, changing the metal", "Core levels after adsorption of BCl3 on the metals, nitrides and oxides that meet in selective deposition, changing the surface", "Core levels after adsorption of BCl3 on Ru(0001), changing how the surface is ended"], "slab": "The slab was cut from the bulk crystal, with 4 atomic layers. The lowest 2 are held at the bulk's places. Here its cell has 64 Ru, B and 3 Cl in all, on 1.01 nm², which makes 0.99 of the added species per nm².", "definition": "A binding energy is the energy that takes one electron out of that atom's core shell, with the other electrons relaxed and the nuclei held, as in the main line of an X-ray photoelectron spectrum (XPS). It counts from the Fermi level. For a shift from a gas, the clean face's work function is added. A shift is this line less the other, so that a positive one is a higher binding energy. Its initial-state part is the change in the depth of the shell's Kohn–Sham level without a hole, and its final-state part is the rest, which is negative where the hole is better screened. Satellites, multiplets and vibrations are left out.", "method": "Plane-wave PAW DFT in VASP 6.6.1, in r²SCAN, RPBE and PBEsol, all on that one structure, with a cutoff of 450 eV, real-space projectors, Gaussian smearing of 0.15 eV, a shifted 3×3 mesh, and the Coulomb kernel cut off across the vacuum. The PAW files are Ru, B and Cl_GW. Each energy is the difference of two self-consistent total energies, with and without the hole (ΔSCF). The hole is spherical and has no spin, and the rest of the core is frozen. The runs have no spin. The electron goes to the Fermi level. Our own classical correction, for a charge and its mirror image with the calculated dipole, takes out the repulsion of the hole's periodic images. Charges are Bader's, from critic2, and count the hole's own. They're only a rough guide to a shift, since a hole makes its atom's basin swell, and the border between two atoms of one element moves easily. So a species' gain of Bader electrons overstates what the hole draws from the slab, most of all where its atom is bonded to the surface. A bond here is a distance within about 0.4 Å of the sum of two covalent radii.", "scale": "The calculation gives only differences, so each functional is made to match one measured line of each element, which no shift depends on: B 1s at 199.98 eV in BCl3 gas (as given by Beach, 1985); Cl 2p3/2 at 207.39 eV in HCl gas (as given by Beach, 1985); Ru 3d5/2 at 280 eV from the Fermi level in ruthenium (as given by the X-Ray Data Booklet).", "known_errors": "Our lab check was on faces of metals, clean and with atoms or small molecules. r²SCAN missed 19 measured shifts of the substrate's own top atoms by 0.07 eV on average, or 20% of their mean size (RPBE by 0.06 eV and PBEsol by 0.06 eV), and by 0.1 at most, and had the right sign in 15 of the 15 of 0.2 eV or more. It missed 34 binding energies by 0.20 eV on average, or 0.05% (RPBE by 0.26 eV and PBEsol by 0.27 eV), and by 0.7 at most. In a change of those from one species or surface to another it missed by 0.29 eV, or 23% of the changes' mean size. That met our own marks. It had no case like this one, with such a species on this sort of substrate, so these values' errors may be larger. On the molecules by which we chose the PAW files, r²SCAN's shifts differed on average from those of all-electron PySCF, whose whole core relaxes, by 0.10 eV for B (3%; 5 molecules; 0.12 eV in the final-state part alone), 0.09 eV for Cl (3%; 7 molecules; 0.03 eV in the final-state part alone) and 0.34 eV for Ru (5%; 3 molecules; 0.07 eV in the final-state part alone). In tests on Al, Cu or Ru, a line moved by 0.02 eV on average and 0.07 at most with the holes twice as far apart, at the same coverage (6 holes, in PBEsol); by 0.01 eV on average and 0.02 at most with a finer k-mesh (6 holes, in PBEsol); by 0.04 eV on average and 0.14 at most with a cutoff of 600 eV and exact projectors (6 holes, in r²SCAN). At the top of a tall species the holes' distance moved one by 0.11 eV. No thicker slab of a metal was tested. No shift of a surface species from a free molecule was checked against measurements, and such a one also has the error of the face's vacuum level. The lines are for this coverage, and include the field of the species in the other cells. In three PBEsol tests outside metals, a quarter of the coverage moved a line by 0.14 to 0.37 eV, or 14 to 27% of the species' change to the vacuum level. A line also depends on its structure: bonds 0.02 Å shorter moved one molecule's Hf 4f by 0.22 eV.", "substrate": {"about": "Its own lines are of a hole in a supercell of 96 atoms of the bulk crystal, at the slab's calculated lattice. The scales' crystals have lattices of their own, so even a pure metal's line can differ a little from the one that sets its scale.", "binding_energy_eV": {"Ru 3d5/2": {"r²SCAN": 279.99, "RPBE": 280.0, "PBEsol": 279.99}}, "clean_face's_work_function_eV": {"r²SCAN": 5.05, "RPBE": 4.87, "PBEsol": 5.17}, "work_function_with_the_species_in_r²SCAN_eV": 4.76}, "lines": [{"line": "B 1s", "atom": "B1", "which_is": "B in BCl3, bonded to 3 Cl, and to 3 Ru of the surface", "atoms_like_it_with_itself": 1, "bond_lengths_ang": {"Cl": [1.91, 1.91, 1.91], "surface Ru": [2.34, 2.35, 2.35]}, "height_over_the_clean_face's_outermost_heavy_atom_ang": 1.8, "binding_energy_eV": {"r²SCAN": 191.76, "RPBE": 192.0, "PBEsol": 191.94}, "shifts": [{"from": "free BCl3's B bonded to 3 Cl", "eV": {"r²SCAN": -3.17, "RPBE": -3.12, "PBEsol": -2.86}, "initial-state_part_in_r²SCAN_eV": 0.07, "final-state_part_in_r²SCAN_eV": -3.24}], "in_r²SCAN": {"bader_charge_without_and_with_the_hole_e": [1.26, 0.09], "species'_gain_of_bader_electrons_with_the_hole": 1.04, "correction_for_the_hole's_images_already_included_eV": 0.0}}, {"line": "Cl 2p3/2", "atom": "Cl2", "which_is": "Cl in BCl3, bonded to B, and to Ru of the surface", "atoms_like_it_with_itself": 3, "bond_lengths_ang": {"B": [1.91], "surface Ru": [2.44]}, "height_over_the_clean_face's_outermost_heavy_atom_ang": 2.5, "binding_energy_eV": {"r²SCAN": 199.29, "RPBE": 199.3, "PBEsol": 199.3}, "shifts": [{"from": "free BCl3's Cl bonded to B", "eV": {"r²SCAN": -2.54, "RPBE": -2.62, "PBEsol": -2.39}, "initial-state_part_in_r²SCAN_eV": 0.66, "final-state_part_in_r²SCAN_eV": -3.2}], "in_r²SCAN": {"bader_charge_without_and_with_the_hole_e": [-0.6, -0.06], "species'_gain_of_bader_electrons_with_the_hole": 0.62, "correction_for_the_hole's_images_already_included_eV": -0.02}}, {"line": "Ru 3d5/2", "atom": "Ru3", "which_is": "surface Ru bonded to 9 Ru, and to B and Cl of the species", "atoms_like_it_with_itself": 3, "bond_lengths_ang": {"Ru": "2.61 to 2.80", "species B": [2.35], "species Cl": [2.44]}, "height_over_the_clean_face's_outermost_heavy_atom_ang": 0.1, "binding_energy_eV": {"r²SCAN": 279.75, "RPBE": 279.76, "PBEsol": 279.78}, "shifts": [{"from": "the substrate's own line", "eV": {"r²SCAN": -0.25, "RPBE": -0.23, "PBEsol": -0.21}, "initial-state_part_in_r²SCAN_eV": -0.21, "final-state_part_in_r²SCAN_eV": -0.04}], "in_r²SCAN": {"bader_charge_without_and_with_the_hole_e": [0.07, -0.22], "correction_for_the_hole's_images_already_included_eV": 0.0}}], "agreement_of_the_functionals": {"shifts_whose_sign_they_agree_on": 3, "shifts_whose_sign_they_disagree_on": 0, "their_mean_span": "0.19 eV, or 10% of the shifts' mean size"}, "clean_face's_top_atoms'_binding_energies_in_r²SCAN_eV": ["Ru bonded to 9 Ru, 0.0 Å deep: 279.65", "Ru bonded to 12 Ru, 2.0 Å deep: 280.16"], "structure": {"about": "In Å, with z along the outward normal. The atoms with lines are numbered, and the rest of the species and the slab's nearest atoms follow.", "cell_ang": [[10.788, 0.0, 0.0], [-5.394, 9.343, 0.0], [0.0, 0.0, 19.0]], "atoms": ["B1 0.00 0.00 0.00", "Cl2 -1.53 -0.88 0.73", "Ru3 -0.01 1.62 -1.70", "Cl 1.53 -0.88 0.73", "Cl 0.00 1.77 0.73", "Ru 1.39 -0.80 -1.71", "Ru -1.40 -0.80 -1.70", "Ru -1.35 2.33 -3.82", "Ru 1.35 2.33 -3.82", "Ru 0.00 0.00 -3.81", "Ru -1.37 3.91 -1.79", "Ru 1.36 3.91 -1.79", "Ru -2.75 1.59 -1.78", "Ru 2.74 1.59 -1.78", "Ru -2.70 6.21 -1.79", "Ru -6.73 -0.77 -1.79", "Ru -4.07 -0.77 -1.79", "Ru 2.68 6.21 -1.79"]}, "run_times": ["the ground state of a slab in VASP, in PBEsol and then RPBE and then r²SCAN (68 atoms): 1,108 s on 16 vCPUs (AMD EPYC).", "a core hole of a slab in VASP, in PBEsol and then RPBE and then r²SCAN, 3 runs (68 atoms): 873 to 2,049 s each on 16 vCPUs (AMD EPYC, Intel Xeon)."]}